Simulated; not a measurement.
{"formula": "Ba3In2O6", "space_group": "I4/mmm", "property": "dielectric response", "method": {"name": "r²SCAN perturbation theory, at 0 K", "program": "dft", "known_error": "In our tests against measurements, in r²SCAN, electronic permittivities of main-group and closed-shell compounds were typically 4% too high (65 crystals), and static ones from 20 to 40 were 16% off (20, mostly measured at room temperature)."}, "notes": ["In our tests on crystals that have gaps under 1.5 eV and no Pb or Bi, the electronic permittivity was up to 40% off.", "The indices and the reflectance, at normal incidence, hold well below the gap and above the vibrations, and the polarisability is by Clausius and Mossotti's relation. A single permittivity is a mean over directions, and the single index and the reflectance follow from the mean electronic permittivity. The principal indices are listed lowest first, and the birefringence is their spread.", "Tensors have x along a and y in the plane of a and b, and a Born tensor is that of the atom at its site's listed position, with a row for each direction of the field. An element's sites are numbered in the structure's order.", "The listed frequencies are harmonic, at Γ and transverse, with each degenerate set given once. Stability away from Γ wasn't calculated.", "The remaining notes are on the crystal's structure and ground state.", "The gap of an oxide of Zn, Cd, In or tetravalent Sn in r²SCAN is often half the real one."], "values": {"static_permittivity": 22.2, "electronic_permittivity": 4.25, "ionic_permittivity": 18.0, "refractive_index": 2.06, "principal_refractive_indices": [2.017, 2.082, 2.082], "birefringence": 0.065, "reflectance_below_the_gap": 0.12, "electronic_polarisability_Å3_per_formula_unit": 23.7, "static_permittivity_tensor": [[24.9, 0, 0], [0, 24.9, 0], [0, 0, 16.8]], "electronic_permittivity_tensor": [[4.33, 0, 0], [0, 4.33, 0], [0, 0, 4.07]], "born_charges_e": [{"site": "Ba1", "mean": 2.7, "tensor": [[2.29, 0, 0], [0, 2.29, 0], [0, 0, 3.53]]}, {"site": "Ba2", "mean": 2.61, "tensor": [[2.45, 0, 0], [0, 2.45, 0], [0, 0, 2.93]]}, {"site": "In", "mean": 3.11, "tensor": [[3.61, 0, 0], [0, 3.61, 0], [0, 0, 2.11]]}, {"site": "O1", "mean": -2.35, "tensor": [[-2.1, 0, 0], [0, -2.1, 0], [0, 0, -2.85]]}, {"site": "O2", "mean": -2.36, "tensor": [[-3.03, 0, 0], [0, -2.07, 0], [0, 0, -1.98]]}], "infrared_active_frequencies_cm-1": [76, 113, 123, 149, 155, 239, 273, 533, 567], "permittivity_that_each_adds": [3.56, 5.4, 2.42, 0.37, 1.21, 3.02, 1.26, 0.54, 0.18], "other_optical_frequencies_cm-1": [60, 101, 127, 138, 152, 177, 207, 255, 376, 532, 559], "highest_polar_longitudinal_frequency_cm-1": 619}, "structure": {"cell": {"a": 4.203, "c": 21.652}, "sites": [["Ba", "2a", 0, 0, 0], ["Ba", "4e", 0, 0, 0.1831], ["In", "4e", 0, 0, 0.3977], ["O", "4e", 0, 0, 0.3016], ["O", "8g", 0, 0.5, 0.084]], "relaxed_in": "r²SCAN", "starting_structure": "a measured one from the Crystallography Open Database"}, "ground_state": {"method": "r²SCAN", "program": "dft", "energy_above_hull_meV_per_atom": 0, "magnetic_order": "none"}, "notes_on_the_results": {"notes": ["Of the 18.0 that the ions add to the mean permittivity, 5.40 comes from the vibration at 113 cm⁻¹ (kinetic energy 42% Ba, 41% O and 18% In), 3.56 from that at 76 cm⁻¹ (91% Ba) and 3.02 from that at 239 cm⁻¹ (87% O and 11% In). The polar vibrations' mean frequency, weighted by what each adds and taken over inverse squares, is 116 cm⁻¹.", "The lowest optical vibration's kinetic energy is 71% Ba and 25% In, and the highest one's 95% O.", "The structure's symmetry forbids piezoelectricity."]}, "run_times": {"this_property": ["r²SCAN DFPT Γ-point phonons, permittivity and Born charges with their ground state (11 atoms, 100 k-points, 240-point k-mesh for the field's response in a reduced basis): 2.9 min on 16 vCPUs (AMD EPYC)."]}}